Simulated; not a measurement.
{"formula": "K2Mg(CO3)2", "space_group": "R-3m", "property": "relaxed structure and ground state", "method": {"name": "r²SCAN+D3", "program": "dft", "in_general": "The crystal is relaxed with density functional theory in a plane-wave PAW code, using r²SCAN+D3, with spin. That is r²SCAN, a meta-GGA functional, with the D3(BJ) correction for dispersion forces. DFT starts from a learned potential's guess (PET-MAD or PET-OMat) where that lies near the starting structure, and from the starting structure too where the guess goes far. A few collinear magnetic orders are tried wherever a moment survives, and the relaxation keeps the starting symmetry unless such an order lowers it. All this is at 0 K, for perfectly ordered crystals, without zero-point energy, spin–orbit coupling or a Hubbard U. D3 adds an attraction between pairs of atoms, whose strength goes by their elements and their numbers of neighbours. It is used with Becke–Johnson damping and without its three-body term. D4 has one, but its pair terms differ too, since they depend on charges and have other fitted numbers. In the binding between layers, chains or molecules, that difference outweighed the triples in about half of 38 crystals that we compared. For some elements the pairs' strength can change abruptly with the number of neighbours, which put steps of up to 75 meV per atom in the energies of their measured crystals as we scaled the cells. Such steps turned up with Cr, Mn, Fe, Co, Ni, Ge, Mo, Tc, Ru, Pd, In, Sn, W, Re, Tl and Pb, though seldom with some of them."}, "structure": {"cell": {"a": 5.14, "c": 16.976}, "sites": [["K", "6c", 0, 0, 0.2101], ["Mg", "3a", 0, 0, 0], ["C", "6c", 0, 0, 0.4044], ["O", "18h", 0.1446, 0.8554, 0.5943]], "relaxed_in": "r²SCAN+D3", "starting_structure": "a calculated one from the Materials Project", "before_relaxation": {"space_group": "R-3m", "cell": {"a": 5.16, "c": 17.102}, "sites": [["K", "6c", 0, 0, 0.2105], ["Mg", "3a", 0, 0, 0], ["C", "6c", 0, 0, 0.4041], ["O", "18h", 0.1446, 0.8554, 0.5947]]}}, "values": {"volume_Å3_per_atom": 11.77, "density_g_per_cm3": 2.85, "formation_energy_eV_per_atom": -2.099, "band_gap_eV": 4.9, "least_direct_gap_eV": 4.9, "magnetic_order": "none"}, "notes_on_the_results": {"notes": ["Relaxed K₂Mg(CO₃)₂: space group R-3m, 11 atoms in the primitive cell, 11.77 Å³ per atom, 2.85 g/cm³", "Neighbours: K has 9 O (6 at 2.72 and 3 at 2.88 Å), 4 C (3 at 3.10 and 1 at 3.30 Å) and 3 K at 3.31 Å [3 more O at 3.56 Å]. Mg has 6 O at 2.08 Å [MgO₆ octahedron]. C has 3 O at 1.29 Å and 4 K (3 at 3.10 and 1 at 3.30 Å). O has 1 C at 1.29 Å, 1 Mg at 2.08 Å and 3 K (2 at 2.72 and 1 at 2.88 Å). The shortest K–Mg distance is 3.57 Å.", "Formation energy: −2.099 eV per atom, from bcc K (space group Im-3m), hcp Mg (space group P6_3/mmc), graphite (space group P6_3/mmc) and O₂ molecules.", "Magnetism: no moments survive from a start with parallel spins.", "Band gap (r²SCAN+D3): 4.90 eV, direct, at Γ."]}, "run_times": {"this_calculation": ["r²SCAN+D3 single point, 2 runs (11 atoms): 5 s (320 k-points) and 8 s (108 k-points, spin-polarised) on 4 vCPUs (AMD EPYC).", "r²SCAN+D3 relaxation (11 atoms, 108 k-points, 6 steps): 9 s on 4 vCPUs (AMD EPYC).", "r²SCAN+D3 single point with band energies, 2 runs (11 atoms, 108 k-points): 6 s (bands at 3 k-points) and 9 s (bands at 65 k-points) on 4 vCPUs (AMD EPYC).", "s-dftd3, D3 dispersion energies at several volumes (11 atoms): 2 s on 4 vCPUs (AMD EPYC).", "Together these used 2.6 vCPU-minutes."]}}